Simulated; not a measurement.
{"fragment": "MoF", "formula": "MoF", "covered_by": "N*, 8 in the cell, or 7.1 a nm²", "face": "Mo(110)", "about": "Part of a network of reactions for the thermal atomic layer deposition of Mo on itself. The slab was cut from the crystal at rev-vdW-DF2's lattice (a = 3.149 Å), and is 6.7 Å thick, with its lowest 50% of atoms held. In rev-vdW-DF2's tests of this slab with Cl, CO and an adatom, a finer k-mesh than the energies' moved an energy of adsorption by up to 0.03 eV (1.5%), a wider cell (where the site was the same) by 0.02 eV (0.8%), and more held layers by 0.02 eV (0.9%), where the percentages are of those energies' mean size. ", "method": "Plane-wave PAW DFT in our DFT code. rev-vdW-DF2 made the structures and vibrations, from starts that learned potentials proposed, and r²SCAN+rVV10, optB88-vdW and RPBE are single points on those structures. optB88-vdW is close kin to rev-vdW-DF2, so their agreement shows little. RPBE has no dispersion, so it binds large fragments too weakly, to the slab and to each other. A star marks what is adsorbed. Energies are electronic, with no zero-point energy unless they say so. PET-MAD ran with D3 dispersion. The slab is Mo64, with its lowest 32 atoms held, in a cell of 1.12 nm² by 25 Å, with a dipole correction. Its k-mesh is 2×2 shifted for structures and 3×3 for energies, which are extrapolated from a Gaussian smearing of 0.2 eV. Each energy had a search for lower electronic states. rev-vdW-DF2's also tested for a magnet, and the other methods have spin only where it found one. In a bond or a structure the slab's atoms are marked (s) and the layer's (l), and z is from the slab's highest atom under the layer alone. Atoms count as bonded within 1.22 times the sum of their covalent radii plus 0.1 Å, and hollows of different stacking aren't told apart. Wavenumbers are with the slab held still, so by the reduced mass the stretch of a bond to one of its atoms is too low, by up to about half where that atom is much the lighter. The layer is held still too, so the stretch of a heavy atom's bond to one of its light atoms can be several times too low. The layer's copies are spectators, and whatever the equation names is added to them. Every structure has that same count, which stay whole on the slab but are arranged anew, and its energy is taken against the layer alone, as its own search arranged it, which needn't be the lowest way. What is added can squeeze the spectators into the rest of a small cell, which can cost more than on a wide face at this coverage. Only a metal atom that is added, bare or in a complex, may bond to spectators, and not if one of its ligands is their like. Any other bond to one counts as another species, and so as another step. Whether such a layer would form, or last at a process's temperature, isn't tested here.", "the_layer_alone_in_rev-vdW-DF2": {"copies_by_their_bonds": {"N to 3 Mo": 6, "N to 4 Mo": 2}}, "known_errors": ["Against 9 binding energies of H, O and small molecules on Ru, Rh and Ir, derived from measurements, the mean absolute error was 0.33 eV (29% of the mean size) in rev-vdW-DF2, 0.49 (43%) in r²SCAN+rVV10, 0.33 (29%) in optB88-vdW and 0.29 (25%) in RPBE. In rev-vdW-DF2, all of them were too strong. RPBE's error is mostly that of NH₃ and two alkanes, which it binds too weakly or not at all. In rev-vdW-DF2, 7 differences between them of over 0.2 eV (0.61 on average) were 25% off, and 100% had the right sign. So rev-vdW-DF2 missed our pass mark (0.2 eV and 25%, with differences under 50% off and 85% right in sign). Trends between faces are barely tested. No measured case had a halogen, a precursor or a large ligand, or was on Mo or a compound.", "In all 26 whole reactions that were checked against tabulated enthalpies (of metal halides, carbonyls and RuO₄), all four methods put the way from the gaseous precursor to the film too far uphill, by a mean 1.6 to 1.9 eV a molecule (47% to 57% of the mean size). Their spread doesn't show this error, and how it's shared among the steps is unknown.", "That check is of clean faces. Among spectators only two values were checked, water's binding among O on Ru and CO's barrier to burning among O on Rh (with 0.44 of a layer, against the measured 0.5), and the mean absolute error was 0.18 eV (20% of the mean size) in rev-vdW-DF2, 0.33 (37%) in r²SCAN+rVV10, 0.18 (21%) in optB88-vdW and 0.27 (30%) in RPBE. These are too few for a pass.", "A lower arrangement may exist. A fragment that is no step's reactant has seldom had such a start.", "Of 161 random states and tops on covered faces, a search twice as long from another seed found one lower by over 0.1 eV for 29 (18%), by 1.12 eV at most, and only a higher one for 25. It found one for 1 of the 2 that had none.", "In 14 random cases with no spin in the narrower cells, VASP's r²SCAN+rVV10 gave the saddles' heights over their two ends within 0.008 eV of this program's on average (1.0% of their mean size), and 0.04 eV at worst."], "search": "The learned potential PET-MAD relaxed 56 starts, and then 32 changes to the lowest. Another learned potential relaxed the lowest again. DFT relaxed 4 of the proposed structures.", "reaction": "Mo(solid) + HF(g) → MoF* + 0.5 H2(g)", "its_energy_eV": {"covered": {"rev-vdW-DF2": -0.85, "r²SCAN+rVV10": -0.81, "optB88-vdW": -0.96, "RPBE": -0.72, "range": "0.24 eV, 29% of their mean size (0.15 eV without RPBE)", "signs": "agree"}, "clean": {"rev-vdW-DF2": -0.33, "r²SCAN+rVV10": -0.41, "optB88-vdW": -0.49, "RPBE": -0.34}}, "rise_from_the_clean_face_eV": {"rev-vdW-DF2": -0.52, "r²SCAN+rVV10": -0.4, "optB88-vdW": -0.47, "RPBE": -0.37, "range": "0.15 eV, 34% of their mean size (0.12 eV without RPBE)", "signs": "agree"}, "in_rev-vdW-DF2": {"bonded": "Mo to 3 Mo; Mo to a spectator's N (×2)", "bonded_on_the_clean_face": "Mo to 4 Mo", "bonds_to_the_slab_Å": {"Mo1–Mo(s)": [2.69, 2.74, 2.77]}, "own_bonds_Å": {"Mo1–F2": 1.87}, "bader_charge_e": 0.82, "bader_charges_e": {"Mo1": 1.44, "F2": -0.63}, "work_function_eV": {"the_layer_alone": 5.34, "with_it": 5.3}, "wavenumbers_cm-1": "63 88 183 251 265 647", "to_the_nearest_spectators_Å": ["Mo1–N(l) 1.90", "Mo1–N(l) 1.91", "Mo1–N(l) 3.82"], "structure_Å": "Mo1 0.00 0.00 2.15; F2 0.03 -0.78 3.85; Mo(s) -1.48 -0.79 0.04; Mo(s) 1.16 -1.06 -0.09; Mo(s) 0.11 1.66 -0.07; N(l) -1.39 0.95 1.26; N(l) 1.54 0.62 1.20; N(l) -2.58 -2.36 0.61"}, "run_times": ["a search for a fragment's layers with the learned potential PET-MAD (86 atoms): 2,232 s on 16 vCPUs (AMD EPYC).", "anneals by molecular dynamics, and relaxations with a learned potential, and not DFT (72 atoms): 93 s on one shared H100.", "relaxations with a learned potential, and not DFT, 2 runs (72 to 74 atoms): 2 s each on one shared H100.", "rev-vdW-DF2 relaxation of a slab in our DFT code, 8 runs (72 to 74 atoms): 46 to 246 s each on 16 vCPUs (AMD EPYC, Intel Xeon).", "rev-vdW-DF2 single point on a slab in our DFT code, with a search for lower electronic states, 5 runs (72 to 74 atoms): 85 to 920 s each on 16 vCPUs (AMD EPYC, Intel Xeon).", "a search for a fragment's poses with the learned potential PET-MAD (66 atoms): 68 s on 16 vCPUs (AMD EPYC).", "a search for a fragment's poses among spectators with the learned potential PET-MAD (74 atoms): 263 s on 16 vCPUs (AMD EPYC).", "r²SCAN+rVV10 single point on a slab in our DFT code, with a search for lower electronic states, 2 runs (72 to 74 atoms): 176 to 284 s each on 16 vCPUs (AMD EPYC, Intel Xeon).", "optB88-vdW single point on a slab in our DFT code, with a search for lower electronic states, 2 runs (72 to 74 atoms): 51 to 127 s each on 16 vCPUs (AMD EPYC).", "RPBE single point on a slab in our DFT code, with a search for lower electronic states, 2 runs (72 to 74 atoms): 41 to 62 s each on 16 vCPUs (AMD EPYC, Intel Xeon).", "rev-vdW-DF2 force constants of an adsorbate by finite differences in our DFT code (74 atoms): 205 s on 16 vCPUs (Intel Xeon)."]}